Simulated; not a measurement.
{"formula": "Sr6PtAs2N", "space_group": "P2_1/c", "property": "orbital make-up of the electronic states", "method": {"name": "r²SCAN+rVV10, with Löwdin's projections of the states", "program": "our DFT code", "known_error": "In our tests on 61 crystals, our DFT code and VASP agreed within 0.05 eV on a centre and 1 point on a share nine times in ten, but another choice of orbitals often changes a share by 10 to 60% of itself, and typically moves a centre by 0.1 eV, or by 0.3 for an early metal's d and 0.7 for a metal's p."}, "notes": ["Our DFT code projects the states on free atoms' orbitals, made orthogonal by Löwdin's method, and our own script averages over energy, so counts and shares are approximate.", "A shell's centre is the mean energy of the middle 80% of its filled states, over all its element's atoms, and its marks are the means around their 10% and 90% points. Its count includes its share of the bonds, so a formally empty shell has one too.", "What a shell has below the lowest energy that is counted, as in the 2s bands of N, O and F, is left out, so its count can be short.", "Energies are from the valence-band top, and states are counted down to −12 eV, or −17 for As 4s. A shell may have gaps between its marks, so its centre is a mean and needn't be a level. Weight in a distant band can pull a mark far out, and the centre too.", "The shares of the highest filled and the lowest empty state are means over any states that are degenerate with them. Those within 0.3 eV can differ, since a flatter band nearby can outweigh that state.", "The rest of the states lies in shells that aren't named, such as most elements' outer s, or in no orbital, as between the atoms. Most metals' empty p shells aren't projected on, so their neighbours' counts and shares take in part of that weight.", "The empty d shell of Sr is projected on for the shares, and not for the counts.", "The d shell of Sr is wide enough to take in part of the neighbours' states, so its weight in the filled states can be too high.", "These states are calculated without spin–orbit coupling, which would split Pt 5d.", "The remaining notes are on the crystal's structure and ground state.", "r²SCAN+rVV10 can choose the wrong magnetic order, or give one to a crystal that really has none."], "caution": "The crystal's structure or ground state is in some doubt; see the notes after the results.", "values": {"filled_shells": {"Pt 5d": {"electrons_per_atom": 9.6, "centre_eV": -2.88, "lower_mark_eV": -3.1, "upper_mark_eV": -2.3}, "As 4s": {"electrons_per_atom": 1.8, "centre_eV": -10.21, "lower_mark_eV": -10.3, "upper_mark_eV": -9.9}, "As 4p": {"electrons_per_atom": 4.8, "centre_eV": -2.1, "lower_mark_eV": -3.0, "upper_mark_eV": -1.6}, "N 2p": {"electrons_per_atom": 4.8, "centre_eV": -1.88, "lower_mark_eV": -2.8, "upper_mark_eV": -1.5}}, "shares_within_0.3_eV_of_the_valence_band_top_percent": {"Sr 4d": 57, "As 4p": 11, "N 2p": 3, "As 4s": 1, "the rest": 27}, "shares_within_0.3_eV_of_the_conduction_band_bottom_percent": {"Sr 4d": 54, "As 4p": 7, "As 4s": 3, "N 2p": 2, "Pt 5d": 1, "the rest": 33}, "shares_of_the_highest_filled_state_percent": {"Sr 4d": 57, "As 4p": 6, "N 2p": 3, "As 4s": 1, "the rest": 33}, "shares_of_the_lowest_empty_state_percent": {"Sr 4d": 58, "As 4s": 4, "As 4p": 4, "N 2p": 2, "the rest": 32}}, "structure": {"cell": {"a": 7.193, "b": 7.907, "c": 12.512, "beta": 124.12}, "sites": [["Sr", "4e", 0.1408, 0.1737, 0.4392], ["Sr", "4e", 0.2721, 0.7083, 0.4396], ["Sr", "4e", 0.3921, 0.0457, 0.2676], ["Pt", "2a", 0, 0, 0], ["As", "4e", 0.2157, 0.0892, 0.7505], ["N", "2d", 0.5, 0, 0.5]], "relaxed_in": "r²SCAN+rVV10", "starting_structure": "a calculated one from the Alexandria database"}, "ground_state": {"method": "r²SCAN+rVV10", "program": "our DFT code", "energy_above_hull_meV_per_atom": 84, "magnetic_order": "antiferromagnetic"}, "notes_on_the_results": {"notes": ["The remaining notes are on the crystal's structure and ground state.", "Each spin is spread over several atoms or lies between them. The spin density's absolute value adds up to 0.93 μB per formula unit, and the moments within atomic spheres, without their signs, to 0.13. The state that counts as parallel spins has a net moment of 1.00 μB per formula unit.", "The ground state's band edges weren't searched for again with spin–orbit coupling, so its gap with that may be too wide."]}, "run_times": {"this_property": ["Our DFT code, r²SCAN+rVV10 single point with density of states, 2 runs (40 atoms, 36 k-points, 175-point k-mesh for the density of states, spin-polarised): 6.8 to 9.3 min each on 16 vCPUs (Intel Xeon).", "Of these, the runs added for the analysis of the shells (methods run: r²SCAN+rVV10) used 1.8 vCPU-hours.", "Of these, the runs added for the analysis of the band edges (methods run: r²SCAN+rVV10) used 2.5 vCPU-hours.", "A calculation may also rest on runs that weren't added for it."]}}